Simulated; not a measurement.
{"formula": "Na2NpSnS4", "space_group": "P2/m", "property": "Bader charges", "method": {"name": "r²SCAN, with Bader's analysis of the density", "program": "our DFT code", "known_error": "In our tests on over 100 crystals, our DFT code's and VASP's mean charges of an element differed by 0.01 e in the median, and by about 0.3 e at most, in perchlorates, where our DFT code's match a calculation with all the electrons."}, "notes": ["Sites are numbered by element in the order of the structure's list, and are given only where an element's atoms differ by 0.05 e or more.", "A Bader charge is not an oxidation state: in a salt it's usually smaller, and in an alloy it also counts how the atoms share the space.", "Our own script averages the atoms' charges, and gives any maximum of the density on a bond between two like atoms of a non-metal or metalloid to those atoms.", "The values leave out spin–orbit coupling.", "The remaining notes are on the crystal's structure and ground state.", "A partly filled 5f shell has several states in r²SCAN, and a calculation can end in one that is up to 0.1 eV per atom above the lowest, with another gap and another ranking of the magnetic orders.", "The ground state's moments on neptunium are the spins alone, without the orbital moments that spin–orbit coupling brings. The real moments on neptunium, and their order, may be quite different, or they may vanish.", "r²SCAN puts the filled 5f levels of neptunium too high and the empty ones too low, so the real gap may be much wider than r²SCAN's.", "r²SCAN can choose the wrong magnetic order, or give one to a crystal that really has none."], "structure": {"cell": {"a": 6.904, "b": 4.053, "c": 7.175, "beta": 109.34}, "sites": [["Na", "1a", 0, 0, 0], ["Na", "1f", 0, 0.5, 0.5], ["Np", "1e", 0.5, 0.5, 0], ["Sn", "1g", 0.5, 0, 0.5], ["S", "2m", 0.272, 0, 0.7682], ["S", "2n", 0.2717, 0.5, 0.2354]], "relaxed_in": "r²SCAN", "starting_structure": "a calculated one from the Alexandria database"}, "values": {"mean_charges_e": {"Na": 0.87, "Np": 2.01, "Sn": 1.11, "S": -1.21}, "charges_of_unlike_sites_e": {"S1": -1.24, "S2": -1.19}, "mean_basin_volumes_Å3": {"Na": 9.7, "Np": 19.5, "Sn": 21.9, "S": 32.2}}, "ground_state": {"method": "r²SCAN", "program": "our DFT code", "energy_above_hull_meV_per_atom": 37, "magnetic_order": "antiferromagnetic"}, "run_times": {"this_property": ["Our DFT code, r²SCAN single point with Bader charges (16 atoms, 112 k-points, spin-polarised): 78 s on 16 vCPUs (Intel Xeon)."]}}